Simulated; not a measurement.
{"material": "Al0.75Sc0.25N with Hf on 6.25% of the cation sites and compensating vacancies on 2.08% of the cation sites, as a (0001) film at +3% biaxial strain", "series": ["Al0.75Sc0.25N with 3 Hf on cation sites and 1 cation vacancy, in a cell of 48 formula units, as a film: the strain changes", "Al0.75Sc0.25N with 3 X on cation sites and 1 cation vacancy, in a cell of 48 formula units, as a film at +3% strain: the element X changes"], "method": "Plane-wave PAW DFT in our DFT code, with static nuclei, in a neutral periodic cell of 48 formula units, Al32Sc12Hf3N48. Structures were searched with the learned potential PET-MAD, which also proposed the steps, and relaxed on r²SCAN+rVV10's forces at the k-point (¼, ¼, ¼). Values in r²SCAN, PBEsol and LDA are each relaxed again in that functional, on its own lattice, and HSE06's are single points on the r²SCAN+rVV10 structures. Energies, gaps and charges are taken on four k-points that include Γ, after a search for lower electronic states, which also tries spin in the main method, and in the others if the gap is narrow. A gap is between the last filled and the first empty level there, a defect's included. The smooth cutoff is centred at 570 eV. The film is a bulk cell with no surfaces, whose plane is held at this strain from the same composition's stress-free wurtzite phase (positive is tensile). Its height is free. The cations are in one fixed quasi-random arrangement. Coordinations are Hoppe's effective ones, with their weighted bond lengths. PET-MAD tried each compensating vacancy or guest anion on each site in turn, separately in each stress-free phase. Two cells' levels are lined up by the mean electrostatic potential at their N atoms. There is no vibrational, surface or interface energy.", "known_errors": ["The checks against measurements give mean differences, for r²SCAN+rVV10 unless another method is named. Our marks were set beforehand. A value's is in brackets, and changes between compositions or stresses have to be within 50% of their size, with 80% going the right way.", "The lattice constant a, against AlScN and GaScN films: 0.8% off on 13 values (mark 1%); the changes are 31% off; 9 of 9 go the right way. This met our marks.", "The ratio c/a, against AlScN, AlBN, GaScN and ZnMgO films: 0.9% off on 20 values (mark 1.5%); the changes are 33% off; 12 of 12 go the right way. This met our marks.", "The HSE06 gap, against AlScN, AlBN, AlYN and ZnMgO films: 12% off on 13 values (mark 10%); the changes are 39% off; 7 of 8 go the right way. This missed our marks.", "The dopant's share past which rock salt is lower than wurtzite, against where it first appears in films: 33% off on 4 values (mark 25%). This missed our marks. It's 49% against 35 to 40% in AlScN, 37% against 58% in ZnMgO, and 19% against 30% in AlCrN.", "Other dopants weren't checked, nor the effects of vacancies or strain.", "VASP's r²SCAN+rVV10 differs by 1% on 7 energies (of 339 meV per formula unit on average).", "In undoped crystals, on 33 energies (of 350 meV per formula unit on average), the differences from the RPA are 3% for r²SCAN+rVV10, 5% for r²SCAN, 9% for PBEsol, 6% for LDA and 4% for HSE06.", "A doped cell's stress-free phases are searched twice, the second time harder. So a lower form may remain.", "Another quasi-random arrangement of the dopants changed 36 energies between phases by 5% on average, and 27 meV per formula unit at most."], "phases": {"wurtzite": {"search": "PET-MAD relaxed 17 starts, of which 11 kept this phase, and r²SCAN+rVV10 refined 2.", "not_found": "In r²SCAN+rVV10 it had 1 of its 24 columns turn over. It ended with a mean buckling of 0.34 Å, 2 columns flat, and its atoms 0.14 Å rms sideways from their sites."}}, "r²SCAN+rVV10_structure_of_the_wurtzite_start's_end": {"cell_A": [[10.115, 0.0, 0.0], [0.0, 11.68, 0.0], [0.0, 0.0, 9.443]], "fractional_positions": {"Al": "0.9977 0.0039 0.0014; 0.1604 0.2505 0.9994; 0.0003 0.1623 0.2499; 0.1643 0.4057 0.2460; 0.9965 0.0018 0.5025; 0.1512 0.2534 0.5006; 0.9954 0.1645 0.7539; 0.1637 0.4185 0.7532; 0.0001 0.4915 0.9988; 0.1568 0.9229 0.2524; 0.0072 0.4984 0.4982; 0.1586 0.7554 0.5111; 0.9898 0.6682 0.7544; 0.1579 0.9229 0.7492; 0.3296 0.1719 0.2603; 0.5027 0.4055 0.2682; 0.5064 0.2408 0.4988; 0.3325 0.4958 0.0060; 0.5033 0.7541 0.0051; 0.5063 0.9258 0.2553; 0.5041 0.7637 0.4957; 0.5025 0.9121 0.7480; 0.8385 0.2453 0.0044; 0.6664 0.1604 0.2522; 0.6727 0.9994 0.5072; 0.8384 0.2350 0.4976; 0.6741 0.1598 0.7500; 0.8304 0.7563 0.0029; 0.8339 0.9276 0.2549; 0.8397 0.7619 0.4943; 0.6751 0.6722 0.6778; 0.8413 0.9146 0.7484", "Sc": "0.1623 0.7545 0.9719; 0.3288 0.0041 0.9925; 0.4990 0.2538 0.9853; 0.3286 0.9942 0.4837; 0.3248 0.1691 0.7261; 0.5053 0.4193 0.7049; 0.3329 0.6745 0.2348; 0.3255 0.4973 0.4746; 0.3389 0.6672 0.7327; 0.6725 0.9960 0.9838; 0.8277 0.4081 0.2624; 0.6638 0.6685 0.2505", "Hf": "0.0016 0.6692 0.2350; 0.8383 0.4134 0.7129; 0.6664 0.5073 0.9751", "N": "0.9979 0.0032 0.2021; 0.1637 0.2450 0.2026; 0.0015 0.1594 0.4497; 0.1512 0.4082 0.4439; 0.9991 0.0039 0.7022; 0.1402 0.2608 0.7006; 0.9987 0.1664 0.9552; 0.1654 0.4172 0.9565; 0.0081 0.4925 0.2003; 0.1617 0.7672 0.1958; 0.0033 0.6661 0.4553; 0.1445 0.9100 0.4536; 0.0112 0.5114 0.7024; 0.1491 0.7574 0.7198; 0.9811 0.6562 0.9629; 0.1523 0.9288 0.9489; 0.3295 0.0051 0.2276; 0.4994 0.2428 0.2159; 0.3246 0.1761 0.4686; 0.4915 0.3978 0.4681; 0.3307 0.9860 0.7106; 0.5160 0.2373 0.7054; 0.3178 0.1765 0.9475; 0.4885 0.4264 0.9423; 0.3329 0.4849 0.2157; 0.4976 0.7699 0.2096; 0.3296 0.6891 0.4695; 0.5154 0.9223 0.4560; 0.3175 0.4950 0.6961; 0.5153 0.7559 0.6991; 0.3443 0.6608 0.9720; 0.4966 0.9074 0.9483; 0.6686 0.0011 0.2064; 0.8330 0.2339 0.2070; 0.6704 0.1596 0.4546; 0.8593 0.3985 0.4815; 0.6716 0.9952 0.7132; 0.8330 0.2308 0.6984; 0.6812 0.1715 0.9498; 0.8463 0.4052 0.9530; 0.6527 0.4889 0.2023; 0.8388 0.7684 0.2085; 0.6725 0.6929 0.4714; 0.8362 0.9243 0.4562; 0.6795 0.5184 0.7380; 0.8404 0.7546 0.6980; 0.6681 0.6820 0.9914; 0.8512 0.9104 0.9483"}}, "run_times": ["one phase's search with PET-MAD, and its r²SCAN+rVV10 relaxations in our DFT code (95 atoms): 389 s on 4 vCPUs (AMD EPYC).", "one phase's search with PET-MAD, and its r²SCAN+rVV10 relaxations in our DFT code (95 atoms): 400 s on 8 vCPUs (AMD EPYC).", "one phase's r²SCAN+rVV10 relaxations in our DFT code as a clamped film, with starts and steps from PET-MAD (95 atoms): 185 s on 8 vCPUs (AMD EPYC).", "r²SCAN+rVV10 single points in our DFT code, with a search for lower electronic states and Bader charges (95 atoms): 171 s on 8 vCPUs (AMD EPYC 9755)."]}